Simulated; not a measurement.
{"formula": "HfNi4B4", "space_group": "P4_2/nmc", "property": "relaxed structure and formation energy", "method": {"name": "r²SCAN", "program": "dft", "known_error": "On alloys and other crystals with few anions or none in our tests, it missed measured formation enthalpies by 0.05 eV per atom and volumes by 1.5% on average. Its competing phases and elements may have used any of our builds. Put on one zero, their energies agreed within 0.13 meV per atom in nine of ten, but about one magnetic run in fifty ended in another state."}, "notes": ["A learned potential took the relaxation's first steps, and DFT finished it. No distortion of lower symmetry was looked for, except any that an order of spins or orbitals brings, so the crystal may be unstable against one.", "The values with spin–orbit coupling rest on a further run, with no atom moved. All the others leave it out.", "The hull is built from a list of measured and predicted phases of these elements, in the same method. Most of those were relaxed by a learned potential and then loosely by DFT, which in a few left the potential's cell as it was.", "In our tests the cohesive energies of 22 transition metals missed by 0.4 eV per atom on average, and a compound carries its elements' errors in proportion.", "The states at the Fermi level are averaged over about 0.1 eV.", "The formation energy is relative to hcp Hf, ferromagnetic fcc Ni and α-rhombohedral B.", "Our list of phases has no other structure of this formula, so none was compared."], "values": {"formation_energy_eV_per_atom": -0.426, "energy_above_hull_meV_per_atom": 123, "cohesive_energy_eV_per_atom": 5.95, "band_gap_eV": 0.0, "states_at_fermi_level_per_eV_per_atom": 0.44, "unenhanced_sommerfeld_coefficient_mJ_per_K2_per_mol_of_atoms": 1.04, "density_g_per_cm3": 9.05, "volume_Å3_per_atom": 9.3, "magnetic_order": "none", "formation_energy_with_spin_orbit_eV_per_atom": -0.424, "band_gap_with_spin_orbit_eV": 0.0, "states_at_fermi_level_with_spin_orbit_per_eV_per_atom": 0.45, "dimensions_of_bonding": 3, "is_polar": false, "nearest_neighbours_Å": {"B–B": 1.72, "Ni–B": 2.05, "Hf–Ni": 2.8}, "neighbours": {"Hf": "12 Ni (4 at 2.80 and 8 at 2.90 Å) and 12 B (4 at 2.83 and 8 at 2.84 Å)", "Ni": "5 B at 2.05 Å, 4 Ni (1 at 2.44, 1 at 2.50 and 2 at 2.55 Å) and 3 Hf (1 at 2.80 and 2 at 2.90 Å)", "B": "1 B at 1.72 Å, 5 Ni at 2.05 Å and 3 Hf (1 at 2.83 and 2 at 2.84 Å)"}, "lowest_mixture_of_other_formulas": [{"formula": "Ni2B", "space_group": "I4/mcm", "share_of_atoms": 0.667, "formation_energy_eV_per_atom": -0.288, "structure_is_from": "the Materials Project"}, {"formula": "HfB2", "space_group": "P6/mmm", "share_of_atoms": 0.333, "formation_energy_eV_per_atom": -1.07, "structure_is_from": "the Materials Project"}], "energy_above_that_mixture_meV_per_atom": 123}, "structure": {"origin_choice": 2, "cell": {"a": 4.942, "c": 6.857}, "sites": [["Hf", "2a", 0.75, 0.25, 0.75], ["Ni", "8g", 0.25, 0.4968, 0.616], ["B", "8g", 0.25, 0.0763, 0.9107]], "relaxed_in": "r²SCAN", "before_relaxation": {"source": "a guess, made by putting other elements into a known structure and scaling its cell", "space_group": "P4_2/nmc", "origin_choice": 2, "cell": {"a": 4.983, "c": 6.943}, "sites": [["Hf", "2a", 0.75, 0.25, 0.75], ["Ni", "8g", 0.25, 0.5003, 0.611], ["B", "8g", 0.25, 0.0742, 0.9075]]}}, "notes_on_the_results": {"notes": ["No lower state came from starting with parallel spins."]}, "run_times": {"relaxation_and_ground_state": ["The learned potential PET-OMat, first guess at the structure, which DFT may not use (18 atoms): 9 s on 4 vCPUs (AMD EPYC).", "r²SCAN single point, 5 runs (18 atoms): from 19 s (245 k-points, light settings) to 40 s (490 k-points) on 4 vCPUs (Intel Xeon), summing to 2.5 min.", "r²SCAN relaxation (18 atoms, 216 k-points, 5 steps): 17 s on 16 vCPUs (Intel Xeon).", "r²SCAN single point with band energies (18 atoms, 256 k-points, bands at 144 k-points): 19 s on 16 vCPUs (Intel Xeon).", "r²SCAN single point with density of states (18 atoms, 108 k-points, 864-point k-mesh for the density of states): 19 s on 16 vCPUs (Intel Xeon).", "r²SCAN+SOC single point with density of states (18 atoms, 108 k-points, 864-point k-mesh for the density of states): 44 s on 16 vCPUs (AMD EPYC).", "Together these used 37 vCPU-minutes."]}}